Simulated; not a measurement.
{"formula": "Sc2Fe2Al", "space_group": "Immm", "property": "magnetic ground state among collinear orders", "method": {"name": "r²SCAN", "program": "dft", "known_error": "On metals of V to Ni other than oxides and halides in our tests, it told rightly whether a magnet has a net moment or is an antiferromagnet in 82 of 96, made strong magnets' net moments 14% too large on average, and gave moments to 13 of 22 that have no magnetic order. Its competing phases and elements may have used any of our builds. Put on one zero, their energies agreed within 0.13 meV per atom in nine of ten, but about one magnetic run in fifty ended in another state."}, "notes": ["The moments are spins alone, and a site's is that within a sphere whose radius is about 0.4 of its atom's shortest bond.", "r²SCAN puts the magnetic metals Cr, Fe and Co too low in energy beside many of their compounds, so one that has been made can seem unstable, most of all where that element is among its competing phases.", "Plain r²SCAN's moments in the antiferromagnetic metals that we tested were about right where the measured ones are large, but 1 to 2 μB too high where those are about 2 μB or less. Plain r²SCAN also gives moments, small or large, to many metals that have no magnetic order."], "caution": "Some of these results are doubtful; see the notes after them.", "structure": {"cell": {"a": 4.187, "b": 5.133, "c": 7.882}, "sites": [["Sc", "4i", 0, 0, 0.3047], ["Fe", "4g", 0, 0.2666, 0], ["Al", "2b", 0, 0.5, 0.5]], "relaxed_in": "r²SCAN", "starting_structure": "a calculated one from the Alexandria database"}, "values": {"magnetic_order": "antiferromagnetic", "kind_of_order_is_decided_in_this_method": true, "net_moment_μB_per_formula_unit": 0.0, "site_moments_μB": {"Sc": [0.13, -0.13], "Fe": [2.22, -2.22], "Al": [0.08, -0.08]}, "list_of_orders": [{"order": "the ground state's order (spins opposed in none of the Fe–Fe pairs at 2.33 Å, none at 2.81 Å, none at 4.11 Å and all at 4.52 Å)", "energy_meV_per_magnetic_atom": -58}, {"order": "spins opposed in none of the Fe–Fe pairs at 2.33 Å, all at 2.81 Å, all at 4.11 Å and half at 4.52 Å", "energy_meV_per_magnetic_atom": -10.9}, {"order": "spins opposed in none of the Fe–Fe pairs at 2.33 Å, none at 2.81 Å, all at 4.11 Å and half at 4.52 Å", "energy_meV_per_magnetic_atom": -6.9}, {"order": "parallel spins", "energy_meV_per_magnetic_atom": 0}, {"order": "spins opposed in all of the Fe–Fe pairs at 2.33 Å, none at 2.81 Å, none at 4.11 Å and half at 4.52 Å", "energy_meV_per_magnetic_atom": 44}]}, "ground_state": {"method": "r²SCAN", "program": "dft", "energy_above_hull_meV_per_atom": 133}, "notes_on_the_results": {"notes": ["By their coarse meshes of k-points, the list's energies can be several meV off.", "Spins are parallel out to 4.19 Å, and opposed in all of the Fe–Fe pairs at 4.47 Å and in none at 4.82 Å. The spins form alternating (001) layers, 3.9 Å apart.", "This is the lowest state found from 17 collinear starts. The list's distances and energies, per Fe, are from rougher runs with fewer k-points, on the structure relaxed from parallel spins. With the two compared states relaxed and with the full k-points, this state lies 72 meV per Fe below parallel spins. The list leaves out further states, from +15.2 up."]}}